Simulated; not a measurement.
{"formula": "Sc2O3", "space_group": "Ia-3", "property": "band gap under pressure", "method": {"name": "r²SCAN, from cells of slightly less and more volume with the shape and atoms relaxed, at 0 K", "program": "our DFT code", "known_error": "In our tests of r²SCAN on nine mostly stiff crystals without moments, the gap's dE/d ln V was on average 1.0 eV from the measured one and its dE/dP 7 meV per GPa, though a soft crystal's error per GPa can be many times that."}, "notes": ["The remaining notes are on the crystal's structure and ground state.", "The gap in r²SCAN is typically 20 to 30% too narrow, by our tests."], "caution": "The crystal's structure or ground state is in some doubt; see the notes after the results.", "values": {"gap_slope_with_pressure_meV_per_GPa": 8.5, "gap_slope_with_log_volume_eV": -1.55, "least_direct_gap_slope_with_log_volume_eV": -1.55, "hydrostatic_bulk_modulus_GPa": 182}, "measured": ["The measured bulk modulus is 189 GPa, by compression in a diamond-anvil cell (quoted by Albayrak, thesis, 2009).", "Crystals usually soften as they warm, so a modulus that is measured at room temperature tends to lie below the true one at 0 K.", "Measured: bulk modulus 154 GPa.", "Measured: bulk modulus 188 GPa (isothermal)."], "structure": {"cell": {"a": 9.836}, "sites": [["Sc", "8a", 0, 0, 0], ["Sc", "24d", 0.2859, 0, 0.25], ["O", "48e", 0.0955, 0.1415, 0.6311]], "relaxed_in": "r²SCAN", "starting_structure": "a measured one from the Crystallography Open Database"}, "ground_state": {"method": "r²SCAN", "program": "our DFT code", "energy_above_hull_meV_per_atom": 0, "band_gap_eV": 4.44, "magnetic_order": "none"}, "notes_on_the_results": {"notes": ["With 2% less and more volume (steps of 0.02 in ln V), and the shape and atoms relaxed, the pressure changes by +3.81 and −3.49 GPa, which is a bulk modulus of 182 GPa.", "The r²SCAN gap changes by +31 meV when squeezed and by −31 meV when stretched, so dE/d ln V is −1.55 eV and dE/dP is 8.5 meV per GPa.", "The gap stays direct, so the least direct gap has nearly the same slope.", "The remaining notes are on the crystal's structure and ground state.", "Only estimates put some other structures of this formula higher, so one may still be lower. They rest partly on a stored DFT result in ABINIT's r²SCAN, shifted by a fit to the scale of our DFT code's r²SCAN, and partly on a structure that a learned potential relaxed, and DFT didn't."]}, "run_times": {"this_property": ["Our DFT code, r²SCAN relaxation in a fixed cell, 3 runs (40 atoms, 5×5×5 k-mesh): from 22 s (1 step) to 55 s (5 steps) on 16 vCPUs, summing to 2.1 min.", "Our DFT code, r²SCAN single point with band energies, 2 runs (40 atoms, 3×3×3 k-mesh): 26 s (bands at 8 k-points) and 28 s (bands at 7 k-points) on 4 vCPUs (AMD EPYC).", "Our DFT code, r²SCAN single point with band energies (40 atoms, 3×3×3 k-mesh, bands at 8 k-points): 10 s on 16 vCPUs (AMD EPYC).", "Together these used 40 vCPU-minutes."]}}